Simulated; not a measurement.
{"formula": "Zn3BeO4", "space_group": "Pmn2_1", "property": "self-trapping of a carrier as a small polaron", "of": {"carrier": "electron"}, "method": {"name": "r²SCAN supercell at one k-point, searched from several distortions in PBEsol, with the carrier's self-interaction avoided by taking its energy from an orbital of the distorted, neutral cell and its forces from a run with a twentieth of it", "program": "VASP 6.6.1, with our DFT code for the permittivities", "known_error": "In 34 cases in oxides and halides, of which only three were free holes, it agreed with measurement on whether a carrier traps itself."}, "notes": ["A starting distortion around a single atom was calculated for Zn, and for no other element.", "Only a few of the crystal's bonds and sites were distorted, so a trap elsewhere isn't ruled out.", "The remaining notes are on the crystal's structure and ground state.", "The gap of an oxide of Zn, Cd, In or tetravalent Sn in r²SCAN is often half the real one."], "caution": "The crystal's structure or ground state is in some doubt; see the notes after the results.", "values": {"trapping_energy_eV": 0.0}, "structure": {"cell": {"a": 6.163, "b": 5.35, "c": 5.011}, "sites": [["Zn", "2a", 0, 0.1536, 0], ["Zn", "4b", 0.2476, 0.3283, 0.4979], ["Be", "2a", 0, 0.8273, 0.4966], ["O", "2a", 0, 0.1199, 0.6066], ["O", "2a", 0, 0.8229, 0.1689], ["O", "4b", 0.2231, 0.6817, 0.6047]], "relaxed_in": "r²SCAN", "starting_structure": "a calculated one from the Alexandria database"}, "ground_state": {"method": "r²SCAN", "program": "our DFT code", "energy_above_hull_meV_per_atom": 23, "magnetic_order": "none"}, "notes_on_the_results": {"notes": ["The supercell has 64 atoms, and its images lie 9.6 Å apart. In that cell, at one mean-value k-point, away from Γ, VASP relaxed three starting distortions with PBEsol, in which none bound the electron, and then the likeliest of them with r²SCAN. In r²SCAN, at that k-point, the undistorted cell's lowest empty orbital is 58% on O and 38% on Zn, counting only what lies within spheres about the atoms, which would miss much of it if it is s-like.", "No self-trapped electron was found. From the likeliest starting structure it spread too far to count as localised in both functionals, even when the forces that it exerts on the atoms were artificially increased. So the trapping energy is given as 0. A large polaron, wider than the cell, isn't ruled out.", "The remaining notes are on the crystal's structure and ground state.", "Learned potentials relaxed some other structures of this formula and put them higher, and DFT didn't calculate them, so one may still be lower."]}, "run_times": {"this_property": ["Our DFT code, r²SCAN single point (16 atoms, 72 k-points): 12 s on 4 vCPUs (AMD EPYC).", "Our DFT code, r²SCAN DFPT Γ-point phonons, permittivity and Born charges with their ground state (16 atoms, 96 k-points, further k-points of its own for the field's response): 62 s on 16 vCPUs (AMD EPYC)."]}}